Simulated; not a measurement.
{"formula": "ZrPt5Cu2", "space_group": "I4/mmm", "property": "relaxed structure and formation energy", "method": {"name": "r²SCAN", "program": "our DFT code", "known_error": "On alloys and other crystals with few anions or none in our tests, it missed measured formation enthalpies by 0.05 eV per atom and volumes by 1.5% on average. Its competing phases and elements may have used any of our builds. Put on one zero, their energies agreed within 0.13 meV per atom in nine of ten, but about one magnetic run in fifty ended in another state."}, "notes": ["A learned potential took the relaxation's first steps, and DFT finished it. No distortion of lower symmetry was looked for, except any that an order of spins or orbitals brings, so the crystal may be unstable against one.", "The values with spin–orbit coupling rest on a further run, with no atom moved. All the others leave it out. In our tests on six compounds, our DFT code and VASP differed by 0.01 eV per atom on average in the coupling's effect on the formation energy.", "The hull is built from a list of measured and predicted phases of these elements, in the same method. Most of those were relaxed by a learned potential and then loosely by DFT, which in a few left the potential's cell as it was.", "In our tests the cohesive energies of 22 transition metals missed by 0.4 eV per atom on average, and a compound carries its elements' errors in proportion.", "The states at the Fermi level are averaged over about 0.1 eV.", "A label such as Pt1 counts that element's sites, in the structure's order.", "The formation energy is relative to ω-Zr (lower in r²SCAN than its usual form), fcc Pt and fcc Cu.", "Our list of phases has no other structure of this formula, so none was compared."], "structure": {"cell": {"a": 4.035, "c": 14.609}, "sites": [["Zr", "2a", 0, 0, 0], ["Pt", "2b", 0, 0, 0.5], ["Pt", "8g", 0, 0.5, 0.1348], ["Cu", "4e", 0, 0, 0.251]], "relaxed_in": "r²SCAN", "before_relaxation": {"source": "a calculated one from the Alexandria database", "space_group": "I4/mmm", "cell": {"a": 4.071, "c": 14.788}, "sites": [["Zr", "2a", 0, 0, 0], ["Pt", "2b", 0, 0, 0.5], ["Pt", "8g", 0, 0.5, 0.1342], ["Cu", "4e", 0, 0, 0.2512]]}}, "values": {"formation_energy_eV_per_atom": -0.632, "energy_above_hull_meV_per_atom": 20, "cohesive_energy_eV_per_atom": 5.87, "band_gap_eV": 0.0, "states_at_fermi_level_per_eV_per_atom": 0.4, "unenhanced_sommerfeld_coefficient_mJ_per_K2_per_mol_of_atoms": 0.94, "density_g_per_cm3": 16.66, "volume_Å3_per_atom": 14.87, "magnetic_order": "none", "formation_energy_with_spin_orbit_eV_per_atom": -0.607, "band_gap_with_spin_orbit_eV": 0.0, "states_at_fermi_level_with_spin_orbit_per_eV_per_atom": 0.4, "dimensions_of_bonding": 3, "is_polar": false, "nearest_neighbours_Å": {"Pt–Cu": 2.62, "Pt–Pt": 2.82, "Zr–Pt": 2.82}, "neighbours": {"Zr": "12 Pt (8 at 2.82 and 4 at 2.85 Å) [cuboctahedron]", "Pt1": "8 Pt at 2.82 Å and 4 Zr at 2.85 Å [cuboctahedron]", "Pt2": "4 Cu (2 at 2.62 and 2 at 2.64 Å), 2 Zr at 2.82 Å and 6 Pt (2 at 2.82 and 4 at 2.85 Å) [cuboctahedron]", "Cu": "8 Pt (4 at 2.62 and 4 at 2.64 Å) and 4 Cu at 2.85 Å [cuboctahedron]"}, "shortest_distances_of_other_pairs_Å": {"Zr–Cu": 3.67}, "lowest_mixture_of_other_formulas": [{"formula": "PtCu", "space_group": "R-3m", "share_of_atoms": 0.5, "formation_energy_eV_per_atom": -0.184, "structure_is_from": "the Materials Project"}, {"formula": "ZrPt3", "space_group": "P6_3/mmc", "share_of_atoms": 0.5, "formation_energy_eV_per_atom": -1.119, "structure_is_from": "the Materials Project"}], "energy_above_that_mixture_meV_per_atom": 20}, "notes_on_the_results": {"notes": ["No lower state came from starting with parallel spins."]}, "run_times": {"relaxation_and_ground_state": ["The learned potential PET-MAD, first guess at the structure, which DFT may not use (8 atoms): 13 s on 4 vCPUs (Intel Xeon).", "Our DFT code, r²SCAN single point, 5 runs (8 atoms): from 10 s (288 k-points, light settings) to 19 s (800 k-points) on 4 vCPUs (Intel Xeon), summing to 72 s.", "Our DFT code, r²SCAN relaxation (8 atoms, 400 k-points, 6 steps): 23 s on 4 vCPUs (Intel Xeon).", "Our DFT code, r²SCAN single point with band energies (8 atoms, 400 k-points, bands at 172 k-points): 26 s on 4 vCPUs (Intel Xeon).", "Our DFT code, r²SCAN single point with density of states (8 atoms, 147 k-points, 1,176-point k-mesh for the density of states): 19 s on 4 vCPUs (Intel Xeon).", "Our DFT code, r²SCAN+SOC single point with density of states (8 atoms, 147 k-points, 1,176-point k-mesh for the density of states): 9 s on 16 vCPUs (AMD EPYC).", "Together these used 13 vCPU-minutes."]}}